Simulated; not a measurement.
{"formula": "La3AgGeS7", "space_group": "P6_3", "property": "barrier to an ion's migration", "of": {"ion": "Ag", "charge": 1, "mechanism": "interstitial", "path": "the easiest"}, "method": {"name": "r²SCAN in a supercell, on paths from nudged elastic bands in the learned potential PET-MAD", "program": "The DFT code, with UPET 0.3.1 and ASE 3.30 for the paths", "known_error": "For insulators' own interstitials we have compared only four barriers with measurements, and plain r²SCAN was 0.2 to 0.4 eV too low for F in three fluorites, and 0.06 for Ag in AgBr."}, "notes": ["The barrier is the least energy, above the lowest form of one isolated interstitial, at which the hops that were found join into an endless path. The energy to make the interstitial, its binding to other defects, and zero-point motion are left out.", "The supercell has 48 atoms and repeats every 10.5 Å, with the crystal's lattice held. The interstitial is made by adding Ag⁺, against a uniform background charge, so no polaron goes with it.", "The potential's own figures, the hops' lengths and the size corrections come from structures that the learned potential PET-MAD relaxed and DFT didn't. The potential was trained on r²SCAN, and has no notion of charge.", "Each energy has its own size correction, for the strain between the defect and its periodic copies, which the potential finds in a cell of 288 atoms.", "The search follows a limited number of forms and hops, and can miss a lower path.", "Fixed settings of the search for hops, unless a run says otherwise: BFGS relaxes the defect's forms to 0.015 eV/Å or for 150 steps, whichever comes first. Each hop is first relaxed halfway along, in up to 5 of the roomiest ways past the atoms in between. Only hops that may bear on a barrier, and a few more, get a band, by one of those ways. Another way gets one only if its middle lies below that band's top, so a lower way can be missed. A band starts with 5 to 9 images between its ends, and has springs of 1 eV/Å² and the improved tangent. FIRE moves it to 0.3 eV/Å or for 25 steps, and then, with its top image climbing and looser limits for the others, to 0.04 eV/Å or for 80 steps. A band that passes a resting place is split there. A top image that hasn't settled is then moved on its own, by BFGS. A hop is given up if its ends relax to other places, if over 0.12 eV/Å is left on its top image, or if an atom jumps over 2.2 Å between images. In a larger cell BFGS relaxes each form and saddle to 0.01 eV/Å or for 110 steps, with a saddle kept from moving along its unstable mode, or along its band if none is found. It counts as lost there if its fastest atom's distance to one of its 4 nearest neighbours changes by over 0.3 Å. Any band still running 120 minutes into the search is stopped, and so is any relaxation at 180 minutes.", "Fixed settings of the denser bands in PET-MAD: up to 12 hops that still have no saddle, and may decide the easiest path or the barrier that was asked for, get such bands from two starts, and keep the lower. Those have 7 to 35 images between their ends, whatever number the run has set, and springs of 5 eV/Å². FIRE moves them whole for up to 250 steps, and only then do their top images climb, by BFGS. They are given up 220 minutes into the search, and in this potential the search's other two limits on time are 180 minutes longer than usual.", "Fixed settings of DFT's correction of a hop: it takes up to 10 quasi-Newton steps, which start from the potential's force constants and move no atom over 0.2 Å. They end once the next is predicted to change the energy by under 0.02 eV, or 0.06 after the last that is allowed, and that change is added. A saddle whose first forces reach 0.15 eV/Å (rms) is also tested by a step off it, if any step is left.", "The remaining notes are on the crystal's structure and ground state.", "r²SCAN puts Cu's and Ag's filled d levels too high, so such a compound's gap is typically 0.6 to 1.1 eV too narrow, and can close."], "values": {"barrier_eV": 0.3, "path_crosses_the_crystal": "along c", "hops_calculated_in_DFT": [{"between": "form B and form C", "length_Å": 2.22, "saddle_above_the_lowest_form_eV": 0.28}, {"between": "form A and form C", "length_Å": 1.32, "saddle_above_the_lowest_form_eV": 0.3}], "energy_above_the_lowest_form_eV": {"form A": 0.0, "form B": 0.03, "form C": 0.28}, "neighbours_of_the_moving_ion": {"at_the_limiting_saddle": "4 S at 2.37 to 2.67 Å and 1 Ge at 2.81 Å", "nearest_other_atom_there": "La at 3.03 Å", "nearest_S_there_had_they_not_moved": "2.09 to 2.75 Å"}, "size_correction_in_the_barrier_eV": 0.02, "by_the_learned_potential_alone": {"barrier_eV": 0.2, "energies_along_the_limiting_hop_without_size_correction_eV": [0.0, 0.02, 0.07, 0.13, 0.16, 0.18, 0.16], "limiting_hop_bows_by_Å": 0.1}}, "structure": {"cell": {"a": 10.502, "c": 5.877}, "sites": [["Ag", "2a", 0, 0, 0], ["La", "6c", 0.1238, 0.359, 0.0424], ["Ge", "2b", "1/3", "2/3", 0.6284], ["S", "2b", "1/3", "2/3", 0.2566], ["S", "6c", 0.0908, 0.2646, 0.5275], ["S", "6c", 0.1114, 0.5892, 0.7787]], "relaxed_in": "r²SCAN", "starting_structure": "a calculated one from the Materials Project"}, "ground_state": {"method": "r²SCAN", "program": "dft", "energy_above_hull_meV_per_atom": 0, "magnetic_order": "none"}, "notes_on_the_results": {"notes": ["As the potential relaxes it, without DFT, the interstitial can rest in several forms. Form A is at (0.11, 0.64, 0.36), with 4 S at 2.47 to 2.65 Å, 1 Ge at 3.00 Å and 2 La at 3.04 to 3.10 Å. Form B, which is 0.02 eV higher, is at (0.07, 0.62, 0.16), with 4 S at 2.40 to 2.61 Å and 3 La at 2.92 to 3.27 Å. Form C, which is 0.16 eV higher, is at (0.11, 0.52, 0.40), with 4 S at 2.37 to 2.62 Å, 1 Ge at 2.81 Å and 2 La at 3.07 to 3.49 Å.", "The path also needs 1 other kind of hop, with a lower saddle, which this calculation left to the potential.", "On the potential's interstitial and saddle, r²SCAN found forces of 0.13 eV/Å (rms). Relaxing them in r²SCAN moved atoms by up to 0.33 Å. That took 1 step for the interstitial and 3 steps for the saddle.", "Of 10 candidate hops, the potential has a finished band for 7. The search dropped 3 of the 10 beforehand, for lying over about 5 eV halfway or for sliding to another resting place. With no correction for the cell's size, it has the limiting hop's top at 0.18 eV. The lowest hops that this calculation left to the potential are one from form A to form B, of 1.25 Å, with its top at 0.12 eV; one from form A to form C, of 2.98 Å, at 0.57 eV.", "Joining hops into one network in all three directions takes 0.60 eV, by a calculation that rests partly on structures which only the potential relaxed.", "In the supercell the potential has 0.22 eV for the saddle that limits its own easiest path, and on the same structures, with no atom moved, a second potential, PET-OMat, has 0.22 eV."]}, "run_times": {"this_property": ["The learned potential PET-MAD, relaxations and nudged elastic bands for an interstitial's hops, then single points of the smaller cell in PET-OMat (49 atoms, at least 7 paths, minima and saddles relaxed again with 289 atoms): 6.8 min on 16 vCPUs (AMD EPYC).", "The learned potential PET-MAD, finite-difference Hessian to precondition DFT's steps, 5 runs (49 atoms): 35 to 36 s each on 4 vCPUs (AMD EPYC), summing to 3.0 min.", "r²SCAN single point, 5 runs (49 atoms, 1 k-point, charged cell): 16 to 23 s each on 4 vCPUs (AMD EPYC), summing to 1.7 min.", "r²SCAN single point, 7 runs (49 atoms, 1 k-point, charged cell): 19 to 25 s each on 4 vCPUs (AMD EPYC), summing to 2.4 min.", "Together these used 2.3 vCPU-hours."]}}